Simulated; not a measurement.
{"material": "amorphous Hf₀.₉Mg₀.₁O₁.₉ on GaN", "family": "amorphous insulators on GaN and silicon carbide", "design": {"channel": "GaN", "host": "Hf", "guest": "Mg", "share": 0.1, "nitrogen": 0}, "what": "one cell of amorphous Hf₀.₉Mg₀.₁O₁.₉", "formula": "Hf32Mg4O68", "method": "Quenched from the melt with the learned potential PET-MAD, which also gave the vibrations, and relaxed with its cell in r²SCAN (our DFT code). The gap with vibrations is from one snapshot, so its difference from the gap at rest is noisy. A gap is at Γ. It passes over one filled level for every 20 anions, and up to as many empty ones that are spread over fewer than ten atoms. The optical permittivity is from r²SCAN in VASP.", "check_against_measurements": {"summary": "Barriers for holes were compared with 18 photoemission values from three groups, mostly of simple oxides on GaN. A change of insulator within one group's values was 0.63 eV off, against 1.03 eV for predicting no change, but among the metal oxides alone it was hardly better than predicting no change. Barriers for electrons failed the same check (1.6 eV off, no better than no change), and oxynitrides, the interface's own dipole and the other properties are unchecked.", "properties": {"barrier for holes": {"bar": "missed, with an error in a change of 0.63 eV, where 0.5 was allowed and predicting no change gives 1.03", "least_change_taken_as_resolved": "0.65 eV"}}, "failed": {"barrier for electrons": "an error in a change of 1.63 eV, against a bar of 0.50 and 1.60 for predicting no change"}}, "known_limit": "Against 12 measured cases on GaN and SiC, ten of this method's conduction edges were within about 0.8 eV, as often high as low. MgO's was about 3 eV too low, and that of an oxide of Al and Ti 1.5 eV too high. So a change in the barrier for electrons between insulators was no better than predicting none.", "caveats": ["By our own rule, a cell is partly crystallised if its cations' strongest Bragg peak is over half a perfect crystal's. Glassy ones have 0.15 to 0.4 of it, and some lie between.", "The hybrid's gaps of these glasses can miss those of real films by about 2 eV either way. Silica's is 9.9 eV against a measured 8.9 (Afanas'ev and Stesmans, 2000), and MgO's barriers on GaN are 2.3 eV for holes and 0.1 for electrons, against a measured 1.2 and 2.8 (Supardan and colleagues, 2019)."], "quench_ps": 14.1, "partly_crystallised": false, "density_g_cm3": 8.586, "optical_permittivity_zz": 4.059, "gap_ev": {"r2scan": 4.599, "hse06": 5.669, "dielectric_dependent_pbe0": 6.385, "dielectric_dependent_pbe0_with_vibrations": 5.929}, "cations": {"Hf": {"anions_around": 6.438, "median_bond_angstrom": 2.102}, "Mg": {"anions_around": 5.0, "median_bond_angstrom": 2.081}}, "largest_force_left_ev_angstrom": 0.033, "structure_from_learned_potential": {"lattice_angstrom": [[11.014, 0.0, 0.0], [0.0, 11.014, 0.0], [0.0, 0.0, 11.014]], "sites_fractional": [["O", 0.6614, 0.2386, 0.3074], ["Hf", 0.2074, 0.3035, 0.7626], ["Hf", 0.0605, 0.4507, 0.5253], ["O", 0.0409, 0.1453, 0.9169], ["Hf", 0.5415, 0.7588, 0.2614], ["O", 0.0969, 0.3755, 0.8886], ["O", 0.0333, 0.6397, 0.5739], ["Hf", 0.4885, 0.4166, 0.5705], ["O", 0.5689, 0.801, 0.4424], ["O", 0.3867, 0.6537, 0.2119], ["Hf", 0.8523, 0.9792, 0.2575], ["O", 0.6004, 0.0541, 0.9183], ["O", 0.498, 0.0665, 0.6997], ["O", 0.5432, 0.8534, 0.1057], ["Mg", 0.6054, 0.4376, 0.2828], ["Hf", 0.7494, 0.8638, 0.0335], ["O", 0.8008, 0.2621, 0.0916], ["O", 0.894, 0.4568, 0.6013], ["Hf", 0.2459, 0.8948, 0.4099], ["O", 0.1059, 0.8542, 0.5452], ["O", 0.2495, 0.8284, 0.0549], ["Hf", 0.6389, 0.1767, 0.0642], ["O", 0.1912, 0.4689, 0.6658], ["O", 0.3669, 0.9211, 0.5512], ["O", 0.481, 0.581, 0.4776], ["O", 0.8053, 0.9532, 0.8687], ["O", 0.6371, 0.3178, 0.5965], ["O", 0.9274, 0.9055, 0.1063], ["O", 0.4516, 0.5664, 0.6963], ["O", 0.1481, 0.6495, 0.8773], ["Hf", 0.2847, 0.5699, 0.7845], ["Hf", 0.6378, 0.93, 0.7663], ["Hf", 0.2053, 0.2446, 0.1038], ["O", 0.2063, 0.0562, 0.0956], ["O", 0.092, 0.278, 0.5945], ["O", 0.3799, 0.9053, 0.2816], ["O", 0.4834, 0.1407, 0.4515], ["Hf", 0.7327, 0.8652, 0.4949], ["O", 0.5477, 0.2749, 0.9232], ["Hf", 0.841, 0.6317, 0.6446], ["O", 0.9584, 0.1188, 0.2987], ["O", 0.7061, 0.0112, 0.3765], ["O", 0.2834, 0.2411, 0.2601], ["O", 0.9625, 0.6188, 0.2949], ["O", 0.1721, 0.5121, 0.3771], ["Hf", 0.5801, 0.64, 0.8225], ["Hf", 0.192, 0.0313, 0.9109], ["O", 0.8432, 0.2214, 0.4671], ["Mg", 0.7789, 0.3768, 0.7178], ["Hf", 0.4468, 0.1372, 0.8533], ["Hf", 0.8063, 0.611, 0.1961], ["O", 0.2007, 0.0782, 0.4647], ["Hf", 0.4291, 0.7353, 0.5695], ["Hf", 0.0777, 0.4816, 0.2191], ["O", 0.2861, 0.2128, 0.9384], ["Hf", 0.8528, 0.2858, 0.2822], ["O", 0.5159, 0.7986, 0.7213], ["O", 0.2532, 0.1148, 0.7432], ["Hf", 0.972, 0.601, 0.9415], ["Mg", 0.3401, 0.5654, 0.3643], ["O", 0.3708, 0.9845, 0.9196], ["O", 0.7285, 0.0289, 0.1248], ["O", 0.8412, 0.2308, 0.8193], ["O", 0.9253, 0.4873, 0.0915], ["Hf", 0.0012, 0.7478, 0.4234], ["Hf", 0.0221, 0.1467, 0.4858], ["O", 0.7439, 0.7976, 0.2281], ["O", 0.0958, 0.6443, 0.1056], ["Hf", 0.1001, 0.7762, 0.7081], ["O", 0.3972, 0.6129, 0.9364], ["O", 0.1079, 0.8381, 0.3016], ["Hf", 0.4571, 0.2258, 0.2914], ["Hf", 0.6745, 0.1576, 0.4899], ["O", 0.0404, 0.3038, 0.1362], ["Hf", 0.4636, 0.4245, 0.9915], ["Hf", 0.2761, 0.6482, 0.07], ["Hf", 0.3878, 0.9507, 0.1074], ["O", 0.9017, 0.9008, 0.4181], ["O", 0.5222, 0.3442, 0.1474], ["O", 0.8386, 0.6947, 0.028], ["O", 0.9418, 0.7013, 0.7829], ["Hf", 0.9226, 0.0674, 0.7975], ["O", 0.3655, 0.2905, 0.6268], ["O", 0.6929, 0.5498, 0.7126], ["Hf", 0.9345, 0.321, 0.9622], ["O", 0.2981, 0.7246, 0.4405], ["O", 0.4775, 0.1122, 0.1394], ["O", 0.6212, 0.6024, 0.2211], ["O", 0.4631, 0.385, 0.3864], ["Hf", 0.3534, 0.0996, 0.579], ["O", 0.2482, 0.4519, 0.1091], ["O", 0.3471, 0.4029, 0.8424], ["O", 0.9653, 0.0592, 0.6262], ["O", 0.7806, 0.4505, 0.2857], ["O", 0.0028, 0.3641, 0.3632], ["O", 0.7083, 0.0189, 0.6125], ["O", 0.0774, 0.9236, 0.8186], ["Mg", 0.0846, 0.8327, 0.1303], ["O", 0.6495, 0.7872, 0.9008], ["O", 0.6057, 0.5145, 0.95], ["O", 0.877, 0.4664, 0.8641], ["O", 0.7455, 0.8011, 0.6675], ["O", 0.2738, 0.7272, 0.6894], ["O", 0.8206, 0.6967, 0.4749]]}, "structure_after_r2scan": {"lattice_angstrom": [[11.085, 0.272, -0.098], [0.272, 11.282, -0.03], [-0.098, -0.03, 10.673]], "sites_fractional": [["O", 0.6544, 0.2422, 0.2921], ["Hf", 0.2082, 0.3004, 0.7791], ["Hf", 0.0625, 0.4461, 0.5361], ["O", 0.0575, 0.1128, 0.9299], ["Hf", 0.4921, 0.7481, 0.2651], ["O", 0.0924, 0.3304, 0.9199], ["O", 0.0321, 0.6365, 0.5756], ["Hf", 0.4853, 0.3882, 0.5917], ["O", 0.5622, 0.7879, 0.442], ["O", 0.3752, 0.6345, 0.1913], ["Hf", 0.8724, 0.9726, 0.2599], ["O", 0.6031, 0.054, 0.9249], ["O", 0.494, 0.0468, 0.6934], ["O", 0.546, 0.8484, 0.1245], ["Mg", 0.6098, 0.4476, 0.2739], ["Hf", 0.7612, 0.8734, 0.0312], ["O", 0.788, 0.2713, 0.0881], ["O", 0.8919, 0.4614, 0.5936], ["Hf", 0.2303, 0.9008, 0.3984], ["O", 0.1227, 0.83, 0.5339], ["O", 0.2627, 0.8373, 0.0247], ["Hf", 0.6395, 0.1742, 0.0763], ["O", 0.1996, 0.4556, 0.6704], ["O", 0.3568, 0.9229, 0.544], ["O", 0.4063, 0.5659, 0.5699], ["O", 0.8048, 0.9561, 0.8575], ["O", 0.6444, 0.31, 0.6002], ["O", 0.9328, 0.922, 0.0863], ["O", 0.4948, 0.4753, 0.7616], ["O", 0.1592, 0.6288, 0.8557], ["Hf", 0.3173, 0.5602, 0.7561], ["Hf", 0.6397, 0.9232, 0.7582], ["Hf", 0.17, 0.2184, 0.074], ["O", 0.2131, 0.0438, 0.0925], ["O", 0.096, 0.2771, 0.6116], ["O", 0.3618, 0.9107, 0.2697], ["O", 0.4674, 0.1738, 0.4517], ["Hf", 0.7286, 0.8617, 0.4755], ["O", 0.5529, 0.2722, 0.9228], ["Hf", 0.842, 0.6355, 0.6429], ["O", 0.9629, 0.1161, 0.3014], ["O", 0.7097, 0.0123, 0.3636], ["O", 0.2651, 0.2689, 0.2261], ["O", 0.9779, 0.6125, 0.2925], ["O", 0.1719, 0.4995, 0.3932], ["Hf", 0.5922, 0.6414, 0.8424], ["Hf", 0.207, 0.0032, 0.8938], ["O", 0.8335, 0.2183, 0.4647], ["Mg", 0.7848, 0.3808, 0.7081], ["Hf", 0.4538, 0.14, 0.8461], ["Hf", 0.8076, 0.6223, 0.2069], ["O", 0.1948, 0.0782, 0.4555], ["Hf", 0.4232, 0.7521, 0.568], ["Hf", 0.0744, 0.4612, 0.2314], ["O", 0.2953, 0.2017, 0.9354], ["Hf", 0.8518, 0.2834, 0.2798], ["O", 0.5237, 0.782, 0.7185], ["O", 0.2457, 0.1046, 0.7346], ["Hf", 0.9745, 0.6176, 0.9471], ["Mg", 0.3318, 0.5553, 0.3737], ["O", 0.3891, 0.9856, 0.9104], ["O", 0.7371, 0.0321, 0.13], ["O", 0.8513, 0.2365, 0.8238], ["O", 0.9319, 0.4999, 0.0911], ["Hf", 0.9987, 0.7467, 0.4179], ["Hf", 0.0201, 0.1607, 0.4885], ["O", 0.7878, 0.8055, 0.2403], ["O", 0.0823, 0.7014, 0.0695], ["Hf", 0.1052, 0.7584, 0.7103], ["O", 0.4085, 0.622, 0.9202], ["O", 0.0863, 0.8563, 0.2912], ["Hf", 0.4347, 0.2584, 0.2788], ["Hf", 0.6703, 0.1527, 0.4755], ["O", 0.0143, 0.2975, 0.1466], ["Hf", 0.48, 0.4318, 0.9702], ["Hf", 0.2579, 0.6519, 0.0407], ["Hf", 0.4041, 0.962, 0.1], ["O", 0.9034, 0.9012, 0.4377], ["O", 0.5036, 0.3664, 0.1462], ["O", 0.8294, 0.6981, 0.0323], ["O", 0.94, 0.71, 0.785], ["Hf", 0.9275, 0.0689, 0.8066], ["O", 0.3836, 0.2667, 0.6777], ["O", 0.7004, 0.5627, 0.7163], ["Hf", 0.9161, 0.3422, 0.9698], ["O", 0.3289, 0.7316, 0.4018], ["O", 0.4761, 0.1219, 0.1514], ["O", 0.625, 0.6205, 0.2487], ["O", 0.4628, 0.4128, 0.3918], ["Hf", 0.3481, 0.0958, 0.5764], ["O", 0.1988, 0.4944, 0.1144], ["O", 0.312, 0.4184, 0.8819], ["O", 0.968, 0.0717, 0.6315], ["O", 0.789, 0.4502, 0.2824], ["O", 0.0092, 0.3407, 0.3835], ["O", 0.6967, 0.0137, 0.5982], ["O", 0.0827, 0.9103, 0.8061], ["Mg", 0.0994, 0.8683, 0.1098], ["O", 0.6547, 0.7951, 0.9027], ["O", 0.6255, 0.5253, 0.979], ["O", 0.8922, 0.477, 0.854], ["O", 0.7458, 0.8024, 0.6546], ["O", 0.2853, 0.7319, 0.6961], ["O", 0.8233, 0.6931, 0.4616]]}, "run_times": ["r²SCAN and HSE06 on the channel's crystal in our DFT code (4 atoms): 11 s on 16 vCPUs (Intel Xeon).", "melt, quench and vibrations of the glass with PET-MAD, 6 runs (104 atoms): 1,799 to 2,653 s each on 4 vCPUs (AMD EPYC).", "r²SCAN relaxation of the glass in our DFT code, 6 runs (104 atoms): 200 to 712 s each on 16 vCPUs (AMD EPYC).", "levels of the glass in our DFT code, once with HSE06 and twice with dielectric-dependent PBE0, 6 runs (104 atoms): 451 to 629 s each on 16 vCPUs (AMD EPYC).", "melt and quench of the insulator on the channel with PET-MAD, 10 runs (284 atoms): 1,389 to 2,737 s each on 16 vCPUs (AMD EPYC).", "r²SCAN relaxation of the stack in our DFT code, 10 runs (374 atoms): 408 to 1,107 s each on 16 vCPUs (AMD EPYC, Intel Xeon)."]}